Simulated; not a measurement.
{"formula": "CrRhO4", "space_group": "P2_1/c", "property": "electric field gradients and quadrupole couplings", "method": {"name": "r²SCAN+U (U = 1 eV on Cr)", "program": "dft", "known_error": "In our tests on 74 crystals, none a known magnet or with a U, 83 quadrupole couplings lay typically 10% from the measured ones, but small ones can be far off, and in four salts with nearly degenerate d orbitals Fe's Mössbauer splittings were mostly 1.6 to 3 times too large."}, "notes": ["The gradients are for atoms at rest. Vzz is the tensor's principal value of largest size. A coupling is the size of eQVzz/h, for the isotope's tabulated quadrupole moment Q (Stone, IAEA, INDC(NDS)-0833, 2021). A site's number counts its element's sites in the structure's order.", "The gradients are those of the magnetic state, whose order, uneven filling of the orbitals or slight distortion can give a site a gradient or an asymmetry that the structure's symmetry forbids. Where it makes a site's atoms differ, the largest is given. An NQR line leaves out the hyperfine field of that order, which would split it.", "The remaining notes are on the crystal's structure and ground state.", "r²SCAN+U can choose the wrong magnetic order, or give one to a crystal that really has none."], "caution": "Some of these results are doubtful; see the notes after them.", "values": {"sites": {"Cr": {"Vzz_1e21_V_per_m2": -5.37, "asymmetry": 0.25, "isotope": "53Cr", "quadrupole_coupling_size_MHz": 19.5, "highest_NQR_line_MHz": 9.85}, "Rh": {"Vzz_1e21_V_per_m2": -6.66, "asymmetry": 0.75}, "O1": {"Vzz_1e21_V_per_m2": 4.69, "asymmetry": 0.55, "Vzz_axis": "towards a neighbouring Rh", "isotope": "17O", "quadrupole_coupling_size_MHz": 2.91, "highest_NQR_line_MHz": 0.827}, "O2": {"Vzz_1e21_V_per_m2": 6.43, "asymmetry": 0.9, "Vzz_axis": "at 72° to its shortest bond (to Cr)", "isotope": "17O", "quadrupole_coupling_size_MHz": 3.98, "highest_NQR_line_MHz": 1.07}}}, "structure": {"cell": {"a": 5.373, "b": 4.475, "c": 5.369, "beta": 111.99}, "sites": [["Cr", "2a", 0, 0, 0], ["Rh", "2d", 0.5, 0, 0.5], ["O", "4e", 0.145, 0.1978, 0.343], ["O", "4e", 0.3421, 0.6889, 0.6442]], "relaxed_in": "r²SCAN+U (U = 1 eV on Cr)", "starting_structure": "a calculated one from the Alexandria database"}, "ground_state": {"method": "r²SCAN+U", "program": "dft", "energy_above_hull_meV_per_atom": 0, "magnetic_order": "ferrimagnetic"}, "notes_on_the_results": {"notes": ["By Löwdin's projections, O1's p orbital along the axis of Vzz holds 1.56 electrons, and the two across it 1.65 each on average; O2's p orbital along the axis of Vzz holds 1.53 electrons, and the two across it 1.66 each on average. These counts move charge from anions to cations, so they compare only between sites with like neighbours, and to about 0.03 electron. In our tests an imbalance of under 0.2 electron followed the gradient poorly.", "At Cr and Rh, a coarser mesh of k-points may change the gradient by up to a quarter, or by 0.04 × 10²¹ V/m² where it is small.", "Where the asymmetry is near 1, Vzz's sign and axis say little.", "The remaining notes are on the crystal's structure and ground state.", "The electrons with a U may settle in several states, and this is the lowest that a search found in this cell.", "The crystal comes out as a metal with its U, which suits insulators: a U favours moments, and an order of charges or orbitals that would open a gap can be missed.", "The ground state leaves out spin–orbit coupling, which is strong on Rh, and can change or remove the moments, and with them the order and any gap."]}, "run_times": {"this_property": ["r²SCAN+U single point with electric field gradients, 2 runs (12 atoms, spin-polarised): 50 s (720 k-points) and 99 s (1,512 k-points) on 16 vCPUs (Intel Xeon).", "r²SCAN+U single point (12 atoms, 720 k-points, spin-polarised): 50 s on 16 vCPUs (Intel Xeon).", "Together these used 53 vCPU-minutes."]}}